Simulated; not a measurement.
{"material": "amorphous SiO₂/largely crystalline HfO₂ with an oxide layer of 75% Mg and 25% Sr", "family": "dipole layers between amorphous silica and largely crystalline hafnia", "design": {"dopant": "Sr", "codopant": "Mg", "share": 75}, "added_cations_1e14_per_cm2": {"Mg": 5.44, "Sr": 1.81}, "method": "Learned potentials made this structure. NEP89 quenched the two films, and PET-MAD relaxed them, and then, with every mass set to 25 u, melted the middle of the stack at 5000 K, held it at 3200 K for 4.5 ps, cooled it to 1400 K in 9 ps and then to 100 K, and relaxed it. r²SCAN at 500 eV (PAW, Γ point, dipole correction) then relaxed it for up to 12 steps, towards 0.12 eV/Å. Atoms tagged 0 stayed where the potentials put them, and those tagged 2 moved as one body. The undoped stacks' and crystalline oxides' values were calculated beforehand in the DFT code, with the same PAW files. A threshold shift is the vacuum step of a blank, which is the same stack with a layer of HfO₂, less this stack's.", "check_against_measurements": "This method missed its check: for six elements, differences between mean shifts were 0.32 V off, where 0.25 was allowed and predicting no change gives 0.44. That supports a large change's direction, and not its size. The other quantities are unchecked. Measured with Sr alone, in other stacks: the most negative of five caps of unknown dose (Kirsch et al., Applied Physics Letters, 2008), whose shifts were 0.25 to 0.6 V in size (Sivasubramani et al., VLSI Symposium 2007).", "limits": "There is no silicon channel, gate metal or fixed charge, and the layer was put at the interface by hand. The potentials have no explicit long-range electrostatics. PET-MAD's energies favour large dipoles more than r²SCAN's do, so it probably exaggerates differences between layers. The slab's free faces can set its gap. The melt's height is fixed by an assumed volume for each oxide, which the added thickness mostly repeats.", "note": "This is one small glass. Its step scatters from glass to glass by 0.6 to 1.2 V, depending on the layer, so only the mean of many is a prediction. A state's shares are as the DFT code divides it among the atoms, and another division would give other shares.", "zero_of_the_shifts": "The blank only adds HfO₂ to HfO₂, which should shift nothing, yet its vacuum step lies 0.26 ± 0.05 V from that of the stack with no layer, for an unknown cause. So the zero of these shifts is unsure by about that much, and those from the blank were mostly more negative than the measured ones.", "threshold_shift_of_all_cells_V": {"mean": -0.595, "standard_error": 0.08, "cells": 128, "mean_from_the_stack_with_no_layer": -0.33}, "r2SCAN": {"vacuum_step_hafnia_less_silica_eV": -0.098, "slab_gap_eV": 3.432, "highest_filled_state_shares": {"O": 0.95, "Si": 0.0, "Hf": 0.03, "Mg": 0.01, "Sr": 0.0}, "lowest_empty_state_shares": {"O": 0.68, "Si": 0.2, "Hf": 0.01, "Mg": 0.06, "Sr": 0.05}, "threshold_shift_V": -0.909, "largest_force_left_eV_per_angstrom": 0.066, "dopants": {"Mg": {"effective_coordination_number": 4.04, "oxygen_bond_angstrom": 1.995, "share_of_its_oxygens_on_Si": 0.67, "share_of_its_oxygens_on_Hf": 0.57}, "Sr": {"effective_coordination_number": 4.29, "oxygen_bond_angstrom": 2.449, "share_of_its_oxygens_on_Si": 0.78, "share_of_its_oxygens_on_Hf": 0.22}}, "Si_O_Si_bridges": 40, "oxygens_on_one_Si": 16, "O_O_bonds": 0}, "structure_from_the_learned_potentials": {"cell_angstrom": [10.5, 10.5, 28.0], "elements": "O Si O Si O O O O O O Si O Si O O O O Si O Si O O O Si O O Si O O O O Si Si Si O O Si O Si O O O O O O O Si Si Si O Si O Si Si O Si O O O O Si O Si Si O O O O O O Si O O Hf O O Hf Hf Hf Hf O Hf O O Hf O Hf Hf Hf Hf O Hf O O O Hf O O Hf Hf O O O O O O O O O O O Hf Hf O O O O O Hf O Hf Hf O Hf Hf O O O Hf O O O O O O O Hf O O O O O O O O O O Mg O O Mg O Sr O Sr Mg O Mg Mg Mg", "tags": "0111001110100100101001000110011000001110001100011101000001111011111110112112122221121222211112211221122221221212112122212112111222211211111212111111111111111111", "positions_angstrom": [[3.092, 1.121, 7.441], [0.918, 7.803, 11.695], [5.239, 5.794, 9.679], [6.058, 9.163, 10.8], [2.183, 6.984, 5.65], [3.866, 6.94, 7.69], [1.63, 2.151, 9.514], [0.023, 7.577, 10.304], [2.776, 0.925, 11.506], [9.058, 6.115, 8.359], [2.95, 9.958, 10.652], [5.565, 9.463, 7.283], [1.804, 0.98, 8.406], [0.419, 5.065, 9.939], [3.583, 2.873, 5.627], [0.832, 9.074, 6.288], [6.997, 1.976, 10.169], [8.568, 6.41, 6.849], [2.127, 10.142, 9.279], [7.041, 9.083, 7.844], [3.903, 4.361, 7.924], [1.49, 6.259, 12.064], [1.005, 6.893, 7.961], [4.42, 4.039, 6.41], [9.868, 6.897, 5.959], [6.116, 7.8, 11.615], [7.077, 1.368, 11.732], [9.535, 0.22, 5.28], [8.294, 2.97, 7.91], [4.086, 2.352, 14.561], [4.539, 9.712, 10.497], [8.001, 0.454, 5.813], [0.483, 0.132, 6.015], [3.167, 1.306, 5.836], [6.786, 10.088, 5.075], [8.024, 4.979, 6.226], [7.459, 9.879, 15.263], [6.56, 5.323, 12.484], [9.547, 2.812, 11.836], [7.524, 7.674, 7.09], [7.779, 2.079, 5.634], [0.487, 0.898, 7.462], [6.917, 8.858, 9.43], [0.564, 2.284, 12.112], [7.997, 10.326, 7.342], [5.934, 3.531, 6.616], [3.774, 6.914, 6.046], [8.036, 3.132, 9.509], [1.83, 2.233, 11.121], [2.288, 8.725, 11.439], [7.532, 3.424, 6.558], [7.644, 3.895, 14.521], [3.947, 5.738, 8.797], [5.308, 9.598, 5.686], [4.627, 8.132, 5.334], [0.841, 7.464, 6.438], [4.285, 0.281, 5.268], [7.427, 4.494, 10.002], [6.839, 10.285, 11.642], [2.982, 2.654, 17.066], [3.762, 3.38, 15.742], [4.343, 5.45, 5.582], [10.478, 6.426, 9.132], [7.9, 4.954, 13.342], [9.453, 2.816, 10.224], [2.475, 3.759, 11.316], [5.966, 2.126, 12.579], [2.767, 5.898, 9.861], [0.558, 3.033, 15.976], [1.712, 0.873, 5.203], [1.756, 5.193, 10.864], [8.552, 1.655, 12.363], [3.775, 2.951, 20.918], [9.332, 7.13, 15.595], [2.788, 4.634, 15.496], [8.976, 8.198, 22.873], [1.134, 7.974, 17.6], [10.272, 2.946, 22.501], [2.361, 8.199, 21.4], [5.024, 2.947, 22.502], [6.496, 9.947, 21.111], [4.045, 2.711, 18.869], [7.92, 6.287, 16.922], [9.025, 6.446, 20.915], [1.059, 1.323, 16.882], [8.975, 1.2, 22.873], [10.272, 6.446, 22.501], [10.274, 9.946, 22.502], [7.609, 1.197, 21.397], [5.243, 8.239, 16.339], [2.613, 8.068, 19.24], [1.222, 4.615, 17.245], [5.185, 4.445, 18.906], [9.024, 9.946, 20.916], [3.726, 8.2, 22.876], [6.603, 4.762, 17.474], [0.931, 7.832, 15.517], [3.726, 4.704, 22.877], [2.36, 4.7, 21.401], [3.864, 6.26, 18.782], [9.18, 4.262, 12.5], [0.916, 4.697, 22.923], [3.726, 1.2, 22.875], [8.976, 4.699, 22.874], [1.247, 6.449, 21.112], [3.899, 9.648, 16.544], [9.026, 2.947, 20.914], [6.169, 8.196, 22.921], [0.338, 6.195, 18.492], [6.498, 2.946, 21.112], [8.25, 6.421, 13.982], [5.024, 9.946, 22.502], [3.46, 9.983, 18.632], [7.717, 8.244, 19.322], [6.168, 1.197, 22.924], [9.635, 8.098, 17.429], [1.247, 2.947, 21.114], [1.247, 9.949, 21.113], [7.61, 4.697, 21.397], [7.641, 1.177, 19.328], [2.359, 1.198, 21.401], [8.899, 6.648, 18.764], [0.291, 3.439, 18.516], [7.609, 8.198, 21.398], [6.723, 9.96, 18.772], [2.674, 4.636, 19.097], [5.057, 0.94, 18.638], [3.775, 9.948, 20.917], [5.023, 6.446, 22.501], [6.496, 6.447, 21.11], [3.776, 6.45, 20.917], [7.888, 4.848, 19.198], [5.293, 6.444, 17.328], [0.918, 8.197, 22.925], [10.313, 5.425, 15.929], [2.568, 1.301, 19.279], [9.022, 2.593, 18.675], [5.11, 8.713, 18.618], [2.573, 6.529, 17.179], [0.918, 1.196, 22.925], [8.017, 3.322, 17.122], [6.168, 4.696, 22.923], [6.962, 9.546, 16.843], [1.592, 9.92, 17.765], [8.911, 9.201, 15.024], [1.331, 0.413, 15.152], [9.774, 1.103, 17.611], [2.638, 6.558, 15.157], [5.297, 3.68, 16.279], [7.157, 0.875, 14.925], [6.204, 2.494, 14.57], [6.362, 8.813, 14.627], [5.181, 3.733, 11.039], [4.369, 7.327, 14.72], [3.552, 0.096, 14.295], [6.046, 7.214, 13.48], [0.147, 8.478, 12.865], [9.268, 3.668, 15.633], [0.248, 9.502, 14.468], [6.809, 6.211, 10.621]]}, "structure_after_r2SCAN": {"cell_angstrom": [10.5, 10.5, 28.0], "elements": "O Si O Si O O O O O O Si O Si O O O O Si O Si O O O Si O O Si O O O O Si Si Si O O Si O Si O O O O O O O Si Si Si O Si O Si Si O Si O O O O Si O Si Si O O O O O O Si O O Hf O O Hf Hf Hf Hf O Hf O O Hf O Hf Hf Hf Hf O Hf O O O Hf O O Hf Hf O O O O O O O O O O O Hf Hf O O O O O Hf O Hf Hf O Hf Hf O O O Hf O O O O O O O Hf O O O O O O O O O O Mg O O Mg O Sr O Sr Mg O Mg Mg Mg", "tags": "0111001110100100101001000110011000001110001100011101000001111011111110112112122221121222211112211221122221221212112122212112111222211211111212111111111111111111", "positions_angstrom": [[3.092, 1.121, 7.441], [0.913, 7.766, 11.695], [5.24, 5.717, 9.666], [6.038, 9.003, 10.804], [2.183, 6.984, 5.65], [3.866, 6.94, 7.69], [1.63, 2.15, 9.504], [0.031, 7.554, 10.299], [2.796, 0.899, 11.438], [9.058, 6.115, 8.359], [2.954, 9.922, 10.629], [5.565, 9.463, 7.283], [1.804, 0.98, 8.406], [0.413, 5.037, 9.918], [3.583, 2.873, 5.627], [0.832, 9.074, 6.288], [7.049, 1.77, 10.107], [8.568, 6.41, 6.849], [2.133, 10.122, 9.25], [7.041, 9.083, 7.844], [3.903, 4.361, 7.924], [1.491, 6.222, 12.051], [1.005, 6.893, 7.961], [4.42, 4.039, 6.41], [9.868, 6.897, 5.959], [6.071, 7.618, 11.589], [7.081, 1.172, 11.687], [9.535, 0.22, 5.28], [8.294, 2.97, 7.91], [3.874, 1.689, 14.504], [4.533, 9.604, 10.494], [8.001, 0.454, 5.813], [0.483, 0.132, 6.015], [3.167, 1.306, 5.836], [6.786, 10.088, 5.075], [8.024, 4.979, 6.226], [7.213, 9.378, 15.25], [6.374, 5.011, 12.433], [9.517, 2.642, 11.826], [7.524, 7.674, 7.09], [7.779, 2.079, 5.634], [0.487, 0.898, 7.462], [6.9, 8.81, 9.414], [0.558, 2.203, 12.104], [7.997, 10.326, 7.342], [5.934, 3.531, 6.616], [3.774, 6.914, 6.046], [8.04, 2.99, 9.508], [1.825, 2.193, 11.119], [2.271, 8.712, 11.446], [7.532, 3.424, 6.558], [7.429, 3.463, 14.454], [3.947, 5.738, 8.797], [5.308, 9.598, 5.686], [4.627, 8.132, 5.334], [0.841, 7.464, 6.438], [4.285, 0.281, 5.268], [7.373, 4.321, 10.001], [6.846, 10.09, 11.656], [2.804, 2.099, 17.016], [3.534, 2.765, 15.644], [4.343, 5.45, 5.582], [10.479, 6.411, 9.13], [7.675, 4.586, 13.34], [9.465, 2.703, 10.212], [2.445, 3.729, 11.312], [5.946, 1.948, 12.478], [2.753, 5.882, 9.844], [0.312, 2.387, 15.968], [1.712, 0.873, 5.203], [1.749, 5.164, 10.847], [8.567, 1.432, 12.306], [3.52, 2.28, 20.879], [9.096, 6.543, 15.639], [2.539, 4.001, 15.363], [8.721, 7.527, 22.833], [0.893, 7.32, 17.592], [10.018, 2.276, 22.462], [2.106, 7.528, 21.361], [4.77, 2.276, 22.463], [6.241, 9.276, 21.071], [3.796, 2.064, 18.841], [7.666, 5.682, 16.903], [8.77, 5.775, 20.876], [0.798, 0.753, 17.107], [8.72, 0.529, 22.833], [10.017, 5.775, 22.461], [10.019, 9.275, 22.462], [7.354, 0.526, 21.358], [5.025, 7.648, 16.32], [2.376, 7.382, 19.2], [0.966, 3.958, 17.172], [4.946, 3.762, 18.8], [8.77, 9.275, 20.876], [3.472, 7.529, 22.837], [6.358, 4.138, 17.381], [0.665, 7.245, 15.518], [3.471, 4.033, 22.838], [2.105, 4.029, 21.362], [3.607, 5.593, 18.729], [9.026, 4.039, 12.502], [0.662, 4.026, 22.884], [3.471, 0.529, 22.836], [8.721, 4.028, 22.834], [0.992, 5.778, 21.073], [3.608, 8.969, 16.544], [8.771, 2.276, 20.875], [5.914, 7.525, 22.882], [0.059, 5.479, 18.432], [6.243, 2.276, 21.073], [7.973, 6.047, 14.0], [4.769, 9.275, 22.463], [3.203, 9.319, 18.607], [7.442, 7.572, 19.285], [5.913, 0.526, 22.884], [9.404, 7.47, 17.48], [0.992, 2.276, 21.074], [0.992, 9.278, 21.073], [7.356, 4.026, 21.358], [7.366, 0.552, 19.29], [2.104, 0.528, 21.362], [8.642, 5.979, 18.753], [0.1, 2.664, 18.439], [7.354, 7.527, 21.358], [6.476, 9.316, 18.763], [2.427, 3.978, 19.076], [4.782, 0.28, 18.632], [3.52, 9.277, 20.878], [4.768, 5.775, 22.462], [6.241, 5.776, 21.071], [3.521, 5.779, 20.878], [7.641, 4.163, 19.147], [5.038, 5.818, 17.279], [0.663, 7.526, 22.886], [10.05, 4.798, 15.847], [2.264, 0.667, 19.181], [8.733, 1.971, 18.637], [4.87, 8.069, 18.567], [2.312, 5.848, 17.135], [0.663, 0.526, 22.886], [7.781, 2.703, 17.041], [5.913, 4.025, 22.884], [6.699, 9.008, 16.816], [1.312, 9.253, 17.803], [8.636, 8.621, 15.059], [1.106, -0.124, 15.345], [9.467, 0.437, 17.632], [2.431, 5.949, 15.122], [5.084, 3.147, 16.095], [7.03, 0.394, 14.888], [5.997, 1.992, 14.507], [6.052, 8.397, 14.595], [5.13, 3.494, 10.886], [4.156, 6.764, 14.681], [3.161, -0.541, 14.344], [5.824, 6.834, 13.418], [0.13, 8.42, 12.861], [9.039, 3.024, 15.546], [-0.026, 9.038, 14.641], [6.786, 6.015, 10.674]]}, "run_times": ["melt and quench of 2 cells with the learned potential PET-MAD, 64 runs (160 atoms): 2,382 to 5,599 s each on 4 vCPUs (AMD EPYC, Intel Xeon).", "r²SCAN relaxation, 128 runs (160 atoms): 110 to 929 s each on 16 vCPUs (AMD EPYC, Intel Xeon).", "HSE06 single point, 4 runs (160 atoms): 426 to 671 s each on 16 vCPUs (AMD EPYC)."]}